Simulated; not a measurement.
{"formula": "WNiP", "space_group": "P-62m", "property": "vacancy", "of": {"defect": "Ni vacancy", "charge": 0}, "method": {"name": "r²SCAN supercell, relaxed in a fixed cell", "program": "dft", "known_error": "In 25 pure metals the vacancy's energy was 0.3 eV from the measured one on average and up to 1.1 eV off; no alloy or metallic compound was checked, and of magnetic compounds only two oxides, whose O vacancies were 0.3 and 0.9 eV too high."}, "notes": ["It is in a supercell of 54 atoms that repeats every 9.5 Å.", "In the compound the chemical potential of Ni is at most its element's, and wherever it is lower, the vacancy costs less by as much.", "The values leave out spin–orbit coupling."], "caution": "The crystal's structure or ground state is in some doubt; see the notes after the results.", "structure": {"cell": {"a": 5.79, "c": 3.769}, "sites": [["W", "3f", 0.4144, 0, 0], ["Ni", "3g", 0.7473, 0, 0.5], ["P", "1a", 0, 0, 0], ["P", "2d", "1/3", "2/3", 0.5]], "relaxed_in": "r²SCAN", "starting_structure": "a calculated one from the Materials Project"}, "values": {"formation_energy_with_its_atom_put_in_its_element_eV": 0.62, "the_same_with_no_atom_moved_eV": 0.93, "element_as": "ferromagnetic fcc Ni (space group Fm-3m)", "change_of_net_moment_muB": 0.0}, "ground_state": {"method": "r²SCAN", "program": "dft", "energy_above_hull_meV_per_atom": 52, "magnetic_order": "none"}, "notes_on_the_results": {"notes": ["Relaxing moves the nearest atoms: 4 P by 0.09 Å inwards on average; 2 Ni by 0.03 Å inwards.", "A learned potential (PET-OMat) gave DFT its first guess, and found no other low minimum by pushing the atoms around this vacancy.", "The remaining notes are on the crystal's structure and ground state.", "Learned potentials relaxed some other structures of this formula and put them higher, and DFT didn't calculate them, so one may still be lower."]}, "run_times": {"this_property": ["The learned potential PET-OMat, relaxations of a supercell with a vacancy (53 atoms, 1 defect position): 26 s on 16 vCPUs (AMD EPYC).", "r²SCAN relaxation in a fixed cell, 2 runs (3×3×3 k-mesh): 36 s (54 atoms, 4 steps) and 43 s (53 atoms, 5 steps) on 16 vCPUs (AMD EPYC).", "r²SCAN single point, 4 runs (53 atoms): from 33 s (3×3×3 k-mesh) to 2.8 min (6×6×6 k-mesh) on 16 vCPUs (AMD EPYC), summing to 4.9 min.", "r²SCAN single point, 2 runs (9 atoms): 9 s (162 k-points) and 32 s (1,296 k-points) on 4 vCPUs (AMD EPYC).", "Together these used 1.8 vCPU-hours.", "Its runs, timed or not, include those on the perfect crystal, but not any shared ones behind its element's energy."]}}